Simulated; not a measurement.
{"formula": "VMo2S4", "space_group": "C2/c", "property": "effective masses", "method": {"name": "r²SCAN without spin–orbit coupling or phonons, as the bare bands' conductivity masses, averaged over each edge's carriers at 300 K", "program": "The DFT code and BoltzTraP2 26.3.1", "known_error": "We have no test on magnets, whose masses depend strongly on the functional."}, "notes": ["A carrier's mass is the harmonic mean over directions.", "The distance to the next band is the least at one k-point, among the states within 0.1 eV of the edge.", "The moments are held in their order, which a real crystal may have lost at 300 K. Another order, even of nearly the same energy, can halve or double a heavy mass.", "The remaining notes are on the crystal's structure and ground state.", "r²SCAN can choose the wrong magnetic order, or give one to a crystal that really has none."], "caution": "Some of these results are doubtful; see the notes after them.", "values": {"electron_mass_mₑ": 2.8, "electron_masses_by_direction_mₑ": {"at 16° from the normal to the bc plane": 2.0, "along b": 2.6, "at 16° from c": 5.5}, "electron_density_of_states_mass_mₑ": 4.4, "effective_density_of_conduction_states_at_300_K_per_cm3": 2.3e+20, "distance_to_the_next_conduction_band_of_its_spin_eV": 0.0, "hole_mass_mₑ": 1.6, "hole_masses_by_direction_mₑ": {"at 12° from the normal to the ab plane": 1.1, "along b": 1.2, "at 12° from a": 5.9}, "hole_density_of_states_mass_mₑ": 2.0, "effective_density_of_valence_states_at_300_K_per_cm3": 6.9e+19, "distance_to_the_next_valence_band_of_its_spin_eV": 0.01}, "structure": {"cell": {"a": 11.954, "b": 6.509, "c": 13.091, "beta": 114.19}, "sites": [["V", "8f", 0.243, 0.1246, 0.2489], ["Mo", "8f", 0.0899, 0.1494, 0.9933], ["Mo", "8f", 0.0972, 0.4001, 0.4945], ["S", "8f", 0.0155, 0.1283, 0.1338], ["S", "8f", 0.0349, 0.3795, 0.6458], ["S", "8f", 0.2349, 0.1326, 0.8872], ["S", "8f", 0.2461, 0.3793, 0.3937]], "relaxed_in": "r²SCAN", "starting_structure": "a calculated one from the Open Quantum Materials Database"}, "ground_state": {"method": "r²SCAN", "program": "dft", "energy_above_hull_meV_per_atom": 8, "magnetic_order": "antiferromagnetic"}, "notes_on_the_results": {"notes": ["The gap of these bands, 0.31 eV, is well under HSE06's, 1.12, but HSE06 can overstate the gaps of such compounds, so either may be the nearer.", "The real crystal may be a metal, without these band edges.", "The magnetic cell is twice as large as the crystal's primitive cell. That folds the bands, so the next band can be the same one, brought from another wavevector.", "The remaining notes are on the crystal's structure and ground state.", "Without a U, the gap in r²SCAN of a compound with moments on an open d shell can be several times too narrow."]}, "run_times": {"this_property": ["r²SCAN single point with band energies, 9 runs (56 atoms, 50 k-points, spin-polarised): from 1.9 min (bands at 21 k-points) to 8.6 min (bands at 160 k-points) on 16 vCPUs, summing to 44 min.", "BoltzTraP2, band interpolation and Boltzmann transport (56 atoms, 26 bands, 499 irreducible k-points): 16 s on 4 vCPUs (AMD EPYC).", "Together these used 12 vCPU-hours."]}}